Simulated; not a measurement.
{"formula": "Na5ICl4", "space_group": "I4/m", "property": "Bader charges", "method": {"name": "r²SCAN+rVV10, with Bader's analysis of the density", "program": "our DFT code", "known_error": "In our tests on over 100 crystals, our DFT code's and VASP's mean charges of an element differed by 0.01 e in the median, and by about 0.3 e at most, in perchlorates, where our DFT code's match a calculation with all the electrons."}, "notes": ["A Bader charge is not an oxidation state: in a salt it's usually smaller, and in an alloy it also counts how the atoms share the space.", "Our own script averages the atoms' charges, and gives any maximum of the density on a bond between two like atoms of a non-metal or metalloid to those atoms.", "The values leave out spin–orbit coupling.", "The remaining notes are on the crystal's structure and ground state.", "The gap of a halide in r²SCAN+rVV10 is typically 25 to 35% too narrow, by our tests.", "With spin–orbit coupling a gap in r²SCAN+rVV10 is usually too narrow, so it needn't be nearer the real one than the gap without."], "values": {"mean_charges_e": {"Na": 0.88, "I": -0.82, "Cl": -0.89}, "mean_basin_volumes_Å3": {"Na": 9.4, "I": 48.3, "Cl": 36.1}}, "structure": {"cell": {"a": 9.086, "c": 5.806}, "sites": [["Na", "2a", 0, 0, 0], ["Na", "8h", 0.1813, 0.3895, 0], ["I", "2b", 0, 0, 0.5], ["Cl", "8h", 0.1041, 0.6965, 0]], "relaxed_in": "r²SCAN+rVV10", "starting_structure": "a calculated one from the Alexandria database"}, "ground_state": {"method": "r²SCAN+rVV10", "program": "our DFT code", "energy_above_hull_meV_per_atom": 34, "magnetic_order": "none"}, "run_times": {"this_property": ["Our DFT code, r²SCAN+rVV10 single point with Bader charges (10 atoms, 160 k-points): 24 s on 4 vCPUs (Intel Xeon)."]}}